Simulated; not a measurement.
{"formula": "Ca2NiPt2", "space_group": "Immm", "property": "phonon-limited electrical resistivity", "method": {"name": "Harmonic phonons and their coupling to the electrons by linear response in r²SCAN, without spin–orbit coupling, and then the Boltzmann equation, whose result our own script scales to the converged plasma energy", "program": "dft", "known_error": "In our tests it gave 0.35 to 1.6 times the measured resistivities of 37 compounds, and typically 0.85 times."}, "notes": ["The mesh of phonons stands for a supercell 12 Å wide. The electrons' smearing of 0.4 eV, with which the phonons were calculated, can hide a weak charge-density wave. For the sums over the Fermi surface, the phonons and their coupling were interpolated onto a much denser mesh.", "The resistivity that is given without an axis is the inverse of the conductivity's mean over directions, the mean free path is a mean too, and the plasma energy a root mean square.", "Spin–orbit coupling is left out, which may matter with Pt.", "In our tests on 20 superconductors, λ in r²SCAN was typically 1.5 times the value inferred from experiment."], "structure": {"cell": {"a": 4.241, "b": 5.418, "c": 8.665}, "sites": [["Ca", "4i", 0, 0, 0.3036], ["Ni", "2b", 0, 0.5, 0.5], ["Pt", "4g", 0, 0.251, 0]], "relaxed_in": "r²SCAN", "starting_structure": "a calculated one from the Open Quantum Materials Database"}, "values": {"resistivity_300K_microohm_cm": 14, "resistivity_by_axis_300K_microohm_cm": {"a": 13, "b": 12, "c": 22}, "resistivity_rise_300K_percent_per_K": 0.35, "resistivity_77K_microohm_cm": 2.6, "resistivity_of_8nm_wire_along_best_of_three_axes_300K_microohm_cm": 25, "current_weighted_mean_free_path_300K_nm": 18, "drude_lifetime_300K_fs": 29, "electronic_thermal_conductivity_by_wiedemann_franz_300K_W_per_m_K": 51, "plasma_energy_eV": 3.5, "plasma_energy_by_axis_eV": {"a": 3.8, "b": 3.8, "c": 2.6}, "root_mean_square_fermi_speed_1e6_m_per_s": 0.47, "states_of_both_spins_at_fermi_level_per_eV_per_atom": 0.41, "electron_phonon_coupling_lambda": 0.17, "transport_electron_phonon_coupling": 0.16, "phonon_energy_below_which_half_of_the_transport_coupling_lies_meV": 12, "phonon_energy_below_which_half_of_the_resistivity_at_77K_lies_meV": 11}, "ground_state": {"method": "r²SCAN", "program": "dft", "energy_above_hull_meV_per_atom": 12, "magnetic_order": "none"}, "notes_on_the_results": {"notes": ["In μΩ cm, the resistivity is 1207 times the transport coupling, λ_tr, over the square of the plasma energy in eV, times 0.97 for how fully 300 K excites the phonons, and times 0.89 for the rest: the current favours the states that scatter least, and the bands change within kT of the Fermi level. The rise with temperature and the value at 77 K are by Ziman's formula, which at 77 K lay 10 to 80% above the full Boltzmann equation in our tests.", "The wire is a square one along b, the best of three directions at right angles, whose walls scatter every electron diffusely. Wires in other directions may differ: in our two tests on cubic metals, they gave up to 7% more in NiAl, and about twice as much in ReO₃.", "The mean free path isn't scaled to the converged plasma energy, and its convergence with the mesh for the Fermi surface wasn't checked. With an eighth of the points on the mesh for the Fermi surface, the resistivity comes out 1% higher, and the wire's differs by under 1%. The full mesh's density of states is within 3% of the converged one. The phonons' own mesh wasn't refined. At q = (0, 0.5, 0.5) and q = (0.5, 0, 0.5) in the reciprocal axes of the cell that is given, where a distortion would double the primitive cell, the phonons are merely interpolated, so an instability there could be missed."]}, "run_times": {"this_property": ["r²SCAN single point, 2 runs (5 atoms): 4 s (120 k-points) and 17 s (864 k-points) on 4 vCPUs (Intel Xeon).", "r²SCAN relaxation (5 atoms, 432 k-points, 2 steps): 10 s on 4 vCPUs (Intel Xeon).", "r²SCAN DFPT electron–phonon coupling with its ground state, Boltzmann resistivity and Eliashberg equations (5 atoms, 432 k-points, 16-point q-mesh, 8,192-point fine k- and q-mesh): 49 min on 60 vCPUs (Intel Xeon).", "Together these used 49 vCPU-hours."]}}